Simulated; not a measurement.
{"formula": "Ca2W3O8", "space_group": "Cm", "property": "surface energy and band edges", "of": {"face": "(2 2 -3)", "terminations": ["WO2 (out of Ca2W3O8), with Ca2W2O6 (out of Ca2W3O8) at 1.51 Å and Ca2W3O8 at 2.94 Å beneath it as cut", "WO2 (out of Ca2W3O8), with Ca2W2O6 (out of Ca2W3O8) at 1.38 Å and Ca2W3O8 at 2.85 Å beneath it as cut"]}, "method": {"name": "r²SCAN+U (U = 3 eV on W) on a slab, with HSE06 for the band edges that are marked so", "program": "dft", "known_error": "In our tests on ten faces, ionisation energies were on average 0.4 eV off in HSE06 and 0.8 in r²SCAN, and up to 1.1 and 1.7 too low (MgO), and seven faces' affinities 0.3 and 0.4 eV off on average, and up to 0.9 and 1.2; the surface energy is untested. No slab in those tests had a U."}, "notes": ["The band edges are the crystal's own, and leave out the face's states in the gap, which either side may hold.", "The cut isn't flat, but goes round some atoms.", "The cut breaks 11.6 W–O (1.99 to 2.19 Å) and 5.3 Ca–O (2.24 to 2.49 Å) bonds per nm², for the two new faces together.", "The slab's two sides differ, so its energy and stress are their means, and any pair of numbers is in the order of the terminations.", "With a U, the d or f electrons at a face may have several states, and no other was sought.", "The slab is bare and stoichiometric. A learned potential (PET-OMat) chose its cut and starting positions, from which r²SCAN+U relaxed it, with its middle held. A reconstruction may have been missed.", "The values leave out spin–orbit coupling.", "The remaining notes are on the crystal's structure and ground state.", "A U works against bonds between atoms of Mo or W, and favours moments in their place. There are such bonds in this crystal, whose energy above the hull may therefore be much too high, unless the competing phases have them too.", "In our tests on oxides, the gap in r²SCAN with a U missed measured ones by 0.5 eV on average, and was about as often too wide as too narrow."], "caution": "Some of these results are doubtful; see the notes after them.", "values": {"mean_surface_energy_J_per_m2": 1.51, "ionisation_energy_eV": [4.5, 5.36], "electron_affinity_eV": [2.73, 3.59], "ionisation_energy_hse06_eV": [4.66, 5.6], "electron_affinity_hse06_eV": [2.68, 3.62], "filled_surface_states_above_valence_top_eV": 0.41, "mean_tensile_surface_stress_averaged_over_directions_N_per_m": 0.0, "outer_atoms_move_out_from_slab_middle_A": [{"O": 0.09, "W": -0.18}, {"O": 0.36, "W": 0.04}]}, "structure": {"cell": {"a": 11.528, "b": 5.834, "c": 5.065, "beta": 105.64}, "sites": [["Ca", "2a", 0, 0, 0], ["Ca", "2a", 0.4416, 0, 0.3269], ["W", "2a", 0.714, 0, 0.0996], ["W", "4b", 0.2142, 0.2694, 0.6687], ["O", "2a", 0.1162, 0, 0.7185], ["O", "2a", 0.3082, 0, 0.5777], ["O", "2a", 0.5797, 0, 0.7378], ["O", "2a", 0.8195, 0, 0.5308], ["O", "4b", 0.117, 0.2771, 0.2647], ["O", "4b", 0.3333, 0.2698, 0.0352]], "relaxed_in": "r²SCAN+U (U = 3 eV on W)", "starting_structure": "a calculated one from the Open Quantum Materials Database", "slab": {"atoms": 156, "thickness_A": 17.5, "surface_cell": {"a": 6.46, "b": 17.57, "gamma": 98.5}}}, "ground_state": {"method": "r²SCAN+U", "program": "dft", "energy_above_hull_meV_per_atom": 170, "magnetic_order": "none"}, "notes_on_the_results": {"notes": ["Those differ slightly, which adds to the error of any difference between the runs, and can by itself fail a check.", "Relaxing moves O atoms by up to 1.6 Å, so the values are of a face that has rearranged, and may no longer end as it was cut.", "Another cut of this face gives 1.52 J/m², as the mean of its two sides.", "The remaining notes are on the crystal's structure and ground state.", "The lowest calculated mixture of competing phases rests on the fitted energy of W, with which that metal's compounds are usually off by 0.1 eV for each of its atoms, and seldom by over 0.3. Alloys and other metal-rich compounds of W are left out in r²SCAN+U, and one of them might lower the mixture."]}, "run_times": {"this_property": ["The learned potential PET-OMat, first guess at the structure, which DFT may not use (13 atoms): 9 s on 4 vCPUs (AMD EPYC).", "The learned potential PET-OMat, screening and relaxations of candidate slabs, 6 runs (at most 128 atoms): from 84 s (1 face) to 14 min (16 faces) on 16 vCPUs, summing to 30 min.", "r²SCAN+U single point, 21 runs: from 8 s (26 atoms, 42 k-points) to 8.2 min (117 atoms, 40 k-points, cell with vacuum) on 16 vCPUs, summing to 51 min.", "r²SCAN+U single point, 5 runs (13 atoms): from 11 s (96 k-points) to 25 s (136 k-points) on 4 vCPUs (AMD EPYC), summing to 80 s.", "r²SCAN+U single point (117 atoms, 40 k-points, cell with vacuum): 27 min on 32 vCPUs (AMD EPYC).", "r²SCAN+U relaxation in a fixed cell, 4 runs (3 k-points, cell with vacuum): from 2.1 min (104 atoms, 11 steps) to 3.6 min (156 atoms, 11 steps) on 16 vCPUs (AMD EPYC), summing to 13 min.", "r²SCAN+U single point with band energies, 2 runs (156 atoms, 8 k-points, bands at 17 k-points, cell with vacuum): 6.4 to 7.2 min each on 16 vCPUs (AMD EPYC).", "r²SCAN+U single point with band energies, 2 runs (13 atoms, bands at 1 k-point): 7 s (48 k-points) and 8 s (60 k-points) on 4 vCPUs (AMD EPYC).", "HSE06 single point with band energies (13 atoms, 60 k-points, bands at 5 k-points): 21 s on 16 vCPUs (AMD EPYC).", "HSE06 single point, 2 runs (104 atoms, 2 k-points, cell with vacuum): 1.9 to 2.3 min each on 16 vCPUs (AMD EPYC).", "Together these used 44 vCPU-hours.", "These runs were for 8 cuts of its faces together."]}}